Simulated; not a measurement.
{"formula": "Li2SnBr6", "space_group": "R-3", "property": "band gap", "method": {"name": "HSE06, without phonons or spin–orbit coupling, but for the values that name the coupling", "program": "dft", "known_error": "In our tests on 31 oxides and halides of Zn, Cd, Ga, In, Ge, Sn or Sb, HSE06's gap was nearly always narrower than the measured one, by 0.55 eV on average."}, "notes": ["The change that spin–orbit coupling makes to the gap is from HSE06 made self-consistent with it."], "values": {"band_gap_eV": 3.18, "gap_type": "direct", "valence_top_at": "Γ", "conduction_bottom_at": "Γ", "least_direct_gap_eV": 3.18, "band_gap_with_spin_orbit_eV": 3.04, "least_direct_gap_with_spin_orbit_eV": 3.04}, "structure": {"cell": {"a": 6.655, "c": 18.69}, "sites": [["Li", "6c", 0, 0, 0.3324], ["Sn", "3a", 0, 0, 0], ["Br", "18f", 0.0031, 0.3241, 0.0809]], "relaxed_in": "r²SCAN+rVV10", "starting_structure": "a calculated one, made by putting other elements into a structure from the Materials Project or the Crystallography Open Database and relaxing it with the learned potential PET-OMat"}, "ground_state": {"method": "r²SCAN+rVV10", "program": "dft", "energy_above_hull_meV_per_atom": 0, "band_gap_eV": 2.49, "band_gap_with_spin_orbit_eV": 2.38, "magnetic_order": "none"}, "run_times": {"this_property": ["HSE06 single point with band energies (9 atoms, 50 k-points, bands at 5 k-points): 9 s on 16 vCPUs (AMD EPYC).", "HSE06 single point (9 atoms, 16 k-points): 4 s on 16 vCPUs (AMD EPYC).", "HSE06+SOC single point (9 atoms, 16 k-points): 14 s on 16 vCPUs (AMD EPYC).", "Together these used 7.2 vCPU-minutes."]}}